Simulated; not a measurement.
{"formula": "Cd4BeSe5", "space_group": "I-4", "property": "point defect", "of": {"defect": "In on Cd's site"}, "method": {"name": "r²SCAN+rVV10 supercell at one k-point, searched from several starting structures in PBEsol, corrected for its size, and set against HSE06's band edges", "program": "VASP 6.6.1, with our DFT code for the band edges and the permittivity, and pydefect 0.10.1 for the correction"}, "notes": ["Charges from +1 to −1 were calculated, in a supercell of 50 atoms whose images lie 11.0 Å apart. There, at one mean-value k-point, away from Γ, VASP relaxed eleven defect structures with PBEsol, and then, with r²SCAN+rVV10, the best at each charge that the defect held. A relaxation stops, often at its first step in the second functional, once it is predicted to gain under 4 meV more in the first or 8 meV in the second, and that gain is counted. One that runs out of steps may have up to 50 meV left. The size correction (after Kumagai and Oba) uses a static permittivity of 9.7 to 9.8 by axis.", "Only the nearest neighbours are listed, so longer bonds may be left out.", "The remaining notes are on the crystal's structure and ground state.", "The gap in r²SCAN+rVV10 is typically 20 to 30% too narrow, by our tests."], "structure": {"cell": {"a": 9.291, "c": 5.929}, "sites": [["Cd", "8g", 0.1036, 0.2903, 0.4995], ["Be", "2a", 0, 0, 0], ["Se", "2c", 0, 0.5, 0.25], ["Se", "8g", 0.085, 0.8198, 0.7844]], "relaxed_in": "r²SCAN+rVV10", "starting_structure": "a calculated one, made by putting other elements into a structure from the Materials Project or the Crystallography Open Database and relaxing it with the learned potential PET-OMat"}, "values": {"host_band_gap_eV": 1.97, "stable_charges": [1, 0], "transition_levels": [{"charges": "+1/0", "above_valence_band_eV": 1.95, "below_conduction_band_eV": 0.02, "kind": "shallow donor"}], "formation_energy_with_fermi_level_at_valence_band_top_eV": {"+1": -1.24, "0": 0.71, "-1": 3.29}, "formation_energy_with_fermi_level_in_mid_gap_eV": -0.26, "growth_for_these_energies": {"favours_the_defect": "most", "chemical_potentials_from_elements_at_0_K_eV": {"In": 0.0, "Cd": -0.14}, "in_equilibrium_with": ["the phases into which the crystal would decompose, in its place", "solid CdSe from the Materials Project", "solid InSe from the Materials Project"]}}, "ground_state": {"method": "r²SCAN+rVV10", "program": "our DFT code", "energy_above_hull_meV_per_atom": 15, "magnetic_order": "none"}, "notes_on_the_results": {"notes": ["Aligned by the mean electrostatic potential, HSE06's valence-band top lies 0.28 eV below r²SCAN+rVV10's, and its conduction-band bottom 0.22 eV above r²SCAN+rVV10's, whose gap is 1.47 eV with the supercell's settings. Unless it is said below, a deep level stays put while those edges move, so its depth changes by that edge's shift.", "The level (+1/0) is shallow: no deeper state of its electron was found by a search that began in PBEsol, and a hydrogen-like model with a calculated band mass of 0.14 free-electron masses binds it by roughly 0.02 eV. No negative state was found to be stable in the gap (though the crossing (+1/−1) lies only 0.29 eV inside the conduction band).", "At a charge of +1, it has 4 Se at 2.57 to 2.60 Å, where Cd had 4 Se at 2.64 Å.", "At a charge of −1 it or the atoms near it can rearrange, but the best such structure that was found misses being stable by 0.61 eV where it comes nearest: it has 4 Se at 2.83 to 3.07 Å and 2 Cd at 3.15 to 3.32 Å, where Cd had 4 Se at 2.64 Å, and lies 0.9 Å off the site.", "These energies put the crystal 15 meV per atom above its competing phases of other formulas, which is within the functional's error, so it is taken as level with them, which narrows the chemical potentials' range or fixes them.", "With the Fermi level less than 1.24 eV above the valence-band top its energy is below zero, so it would form until it had pushed the Fermi level back."], "on_the_method": {"known_error": "Twenty donors' levels were 0.15 eV from measured ones on average, but the seven deeper than 0.1 eV were 0.4 off and the worst 1.4; formation energies were 0.5 eV off for Schottky and Frenkel pairs, nearly all in halides, and a like calculation of neutral oxygen vacancies was 0.8 eV off."}}, "run_times": {"this_property": ["Our DFT code, r²SCAN single point, 2 runs (10 atoms): 8 s (32 k-points) and 23 s (160 k-points) on 4 vCPUs (AMD EPYC).", "Our DFT code, r²SCAN single point with band energies, 2 runs (10 atoms, 32 k-points): 9 s (bands at 3 k-points) and 19 s (bands at 42 k-points) on 4 vCPUs (AMD EPYC).", "Our DFT code, HSE06 single point (10 atoms, 45 k-points): 55 s on 16 vCPUs (AMD EPYC).", "Our DFT code, r²SCAN single point with band energies (10 atoms, 5×5×5 k-mesh, bands at 4 k-points): 18 s on 4 vCPUs (AMD EPYC).", "Our DFT code, r²SCAN DFPT Γ-point phonons, permittivity and Born charges with their ground state (10 atoms, 81 k-points, 192-point k-mesh for the density and further k-points of its own for the field's response): 1.8 min on 16 vCPUs (AMD EPYC).", "pydefect, finite-size charge corrections, 16 runs: 2 to 4 s each on 4 vCPUs (AMD EPYC), summing to 47 s.", "Its runs, timed or not, include those on the perfect crystal, and any on an element, but not those behind its hull of competing phases."]}}